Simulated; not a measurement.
{"formula": "Ca3ZnGa3Ge2", "space_group": "P-62m", "property": "orbital make-up of the electronic states", "method": {"name": "r²SCAN, with Löwdin's projections of the states", "program": "our DFT code", "known_error": "In our tests on 61 crystals, our DFT code and VASP agreed within 0.05 eV on a centre and 1 point on a share nine times in ten, but another choice of orbitals often changes a share by 10 to 60% of itself, and typically moves a centre by 0.1 eV, or by 0.3 for an early metal's d and 0.7 for a metal's p."}, "notes": ["Our DFT code projects the states on free atoms' orbitals, made orthogonal by Löwdin's method, and our own script averages over energy, so counts and shares are approximate.", "A shell's centre is the mean energy of the middle 80% of its filled states, over all its element's atoms, and its marks are the means around their 10% and 90% points. Its count includes its share of the bonds, so a formally empty shell has one too.", "In our tests against measurement (in arXiv:1505.05245 and arXiv:2007.11150), r²SCAN put the d states of Zn and Cd 1.6 to 3.2 eV too high.", "Energies are from the Fermi level, and states are counted down to −17 eV. A shell may have gaps between its marks, so its centre is a mean and needn't be a level. Weight in a distant band can pull a mark far out, and the centre too.", "Densities of states are of both spins, and are converged to about 5%, except beside narrow peaks and in dips. Those at the Fermi level are averaged over about 0.1 eV, so beside a steep edge they take in its tail.", "The rest of the states lies in shells that aren't named, such as most elements' outer s, or in no orbital, as between the atoms. Most metals' empty p shells aren't projected on, so their neighbours' counts and shares take in part of that weight.", "The empty d shell of Ca is projected on for the shares, and not for the counts.", "The d shell of Ca is wide enough to take in part of the neighbours' states, so its weight at the Fermi level can be too high."], "structure": {"cell": {"a": 7.064, "c": 4.324}, "sites": [["Ca", "3f", 0.4167, 0, 0], ["Zn", "1a", 0, 0, 0], ["Ga", "3g", 0.7562, 0, 0.5], ["Ge", "2d", "1/3", "2/3", 0.5]], "relaxed_in": "r²SCAN", "starting_structure": "a calculated one from the Alexandria database"}, "values": {"filled_shells": {"Zn 3d": {"electrons_per_atom": 9.9, "centre_eV": -7.75, "lower_mark_eV": -7.9, "upper_mark_eV": -7.6}, "Ga 4s": {"electrons_per_atom": 1.4, "centre_eV": -6.28, "lower_mark_eV": -9.6, "upper_mark_eV": -1.9}, "Ga 4p": {"electrons_per_atom": 2.5, "centre_eV": -3.2, "lower_mark_eV": -8.2, "upper_mark_eV": -0.9}, "Ge 4s": {"electrons_per_atom": 1.5, "centre_eV": -8.51, "lower_mark_eV": -10.1, "upper_mark_eV": -4.0}, "Ge 4p": {"electrons_per_atom": 3.5, "centre_eV": -2.45, "lower_mark_eV": -5.8, "upper_mark_eV": -0.9}}, "states_at_the_fermi_level_per_eV_per_atom": 0.28, "mean_states_per_eV_per_atom_in_ranges_from_the_fermi_level": {"−1.5 to 0 eV": 0.38, "−0.3 to 0 eV": 0.22, "0 to 0.3 eV": 0.33, "0 to 1.5 eV": 0.34}, "shares_at_the_fermi_level_percent": {"Ga 4p": 31, "Ca 3d": 24, "Ge 4p": 23, "Ga 4s": 12, "Ge 4s": 3, "Zn 3d": 1, "the rest": 6}, "states_at_the_fermi_level_per_eV_per_atom_of_its_element": {"Ca 3d": 0.2, "Zn 3d": 0.019, "Ga 4s": 0.1, "Ga 4p": 0.26, "Ge 4s": 0.036, "Ge 4p": 0.29}}, "ground_state": {"method": "r²SCAN", "program": "our DFT code", "energy_above_hull_meV_per_atom": 76, "magnetic_order": "none"}, "notes_on_the_results": {"notes": ["Within 1.5 eV of the Fermi level the density of states, per eV and atom and averaged over about 0.1 eV, is highest (0.74) at −1.45 eV. Within 1.5 eV of the Fermi level it is lowest (0.17) at −0.35 eV."]}, "run_times": {"this_property": ["Our DFT code, r²SCAN single point with density of states, 2 runs (9 atoms, 288 k-points, 1,815-point k-mesh for the density of states): 21 to 22 s each on 16 vCPUs (AMD EPYC).", "Of these, the runs added for the analysis of the shells (methods run: r²SCAN) used 5.9 vCPU-minutes.", "Of these, the runs added for the analysis of the Fermi level (methods run: r²SCAN) used 5.6 vCPU-minutes.", "A calculation may also rest on runs that weren't added for it."]}}